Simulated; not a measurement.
{"formula": "BiCuSnSe3", "space_group": "P2_1/m", "property": "Mössbauer parameters", "of": {"nucleus": "119Sn"}, "method": {"name": "r²SCAN+rVV10", "program": "dft", "known_error": "In our tests its isomer shifts missed 27 measured ones by 0.12 mm/s on average, and its splittings were typically a quarter off, and too large for tin(II)."}, "notes": ["The parameters are for atoms at rest. Velocities are for the γ ray of 23.87 keV. The splitting has the sign of eQVzz, for the excited level's tabulated quadrupole moment Q of −132 mb (Stone, IAEA, INDC(NDS)-0833, 2021).", "The isomer shift is against CaSnO₃ or SnO₂, from the density at the nucleus by a straight line that is fitted to the measured shifts of 27 sites. How well it ranks similar crystals hasn't been tested.", "Spin–orbit coupling is left out, which can move the gradients at and beside Bi and Sn. In our tests it moved some heavy elements' by next to nothing, and Bi's in Bi₂Se₃ by over half.", "The remaining notes are on the crystal's structure and ground state.", "The ground state's two gaps alone don't show whether spin–orbit coupling has inverted the bands.", "r²SCAN+rVV10 puts Cu's and Ag's filled d levels too high, so such a compound's gap is typically 0.6 to 1.1 eV too narrow, and can close.", "With spin–orbit coupling a gap in r²SCAN+rVV10 is usually too narrow, unless the bands are inverted, so it needn't be nearer the real one than the gap without."], "values": {"sites": {"Sn": {"isomer_shift_mm_per_s": 3.72, "quadrupole_splitting_mm_per_s": -0.23, "Vzz_1e21_V_per_m2": 2.76, "asymmetry": 0.11, "Vzz_axis": "along a"}}}, "structure": {"cell": {"a": 8.346, "b": 4.06, "c": 9.086, "beta": 100.94}, "sites": [["Bi", "2e", 0.1676, 0.25, 0.1506], ["Cu", "2e", 0.57, 0.25, 0.5718], ["Sn", "2e", 0.6737, 0.25, 0.2706], ["Se", "2e", 0.0812, 0.25, 0.8291], ["Se", "2e", 0.2675, 0.25, 0.4839], ["Se", "2e", 0.5828, 0.25, 0.851]], "relaxed_in": "r²SCAN+rVV10", "starting_structure": "a calculated one from the Alexandria database"}, "ground_state": {"method": "r²SCAN+rVV10", "program": "dft", "energy_above_hull_meV_per_atom": 68, "magnetic_order": "none"}, "notes_on_the_results": {"notes": ["By Löwdin's projections, Sn's valence shell holds 1.89 s and 1.72 p electrons, of which the p orbital along the axis of Vzz holds 0.57 electrons, and the two across it 0.58 each on average. These counts move charge from anions to cations, so they compare only between sites with like neighbours, and to about 0.03 electron. In our tests an imbalance of under 0.2 electron followed the gradient poorly. In a few test crystals an s electron was worth about +3.6 mm/s of shift, and a p electron −0.4."]}, "run_times": {"this_property": ["r²SCAN+rVV10 single point with electric field gradients (12 atoms, 140 k-points): 13 s on 16 vCPUs (AMD EPYC).", "r²SCAN+rVV10 single point (12 atoms, 140 k-points): 17 s on 16 vCPUs (AMD EPYC).", "Together these used 8.0 vCPU-minutes."]}}